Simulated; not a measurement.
{"reaction": "Ni(EtCp)2 + H2O → Ni(EtCp)(OH) + EtCpH", "what": "Exchange of EtCp in bis(ethylcyclopentadienyl)nickel with H2O, in the gas", "ligands": {"EtCp": "ethylcyclopentadienyl", "OH": "hydroxo"}, "about": "Each species is calculated as one uncharged molecule in vacuum, in its lowest form found, whatever its form in a real solid, liquid or vapour. Molecules are chosen to fill series, and some have never been made.", "series": ["Exchange of EtCp in M(EtCp)2 with H2O, in the gas", "Exchange of X in NiX2 with H2O, in the gas", "Exchange of EtCp in Ni(EtCp)2 with a co-reactant, in the gas"], "method": {"program": "The DFT code, in Gaussian basis sets, with all electrons and scalar relativity (X2C).", "structures": "Shapes, conformers and spins were searched with the learned potential OrbMol-v2. The lowest few of each spin were then relaxed in PBE0-D3(BJ), which also gave the harmonic vibrations. That used x2c-TZVPPall on C and H, and the energies' basis on other atoms.", "energies": "Single points on those structures, each with a search for lower electronic states, in x2c-TZVPPall (quadruple zeta from K on) with added diffuse functions, and with no counterpoise correction. Open shells are unrestricted, and so is a singlet where that lowers it. Each species has the spin that is lowest in ωB97M-V, which is the main method. ωB97M(2) is a double hybrid. Its second-order term can fail badly for a partly filled d shell, above all in the first row.", "thermal_terms": "An ideal gas at 1 bar, of rigid rotors with PBE0-D3(BJ)'s unscaled harmonic vibrations. The entropy of modes under about 100 cm⁻¹ is damped by Grimme's formula. Only one conformer counts, so entropies and free energies of floppy molecules are rough. All the methods share these terms, and the spin–orbit shift.", "charges_and_bond_orders": "Intrinsic charges and spin populations come from the DFT code's own form of intrinsic atomic orbitals, and bond orders are Wiberg–Mayer indices in similar orbitals.", "spin_orbit_coupling": "Only degenerate radicals' first-order lowering is counted, from their PBE0 orbitals, or for a free atom from the DFT code's built-in PBE atom."}, "check_against_measurements": "This reaction counts as unchecked, as the check had too few cases like it. On 30 measured exchange enthalpies (nearly all the mean, per ligand, of replacing all of a centre's halides, methyls or hydrides with HF or water), ωB97M-V is off by a mean of 5 kJ/mol (11%), and passes the marks that were set beforehand.", "check_of_the_search": "Of 139 random reactions that were searched again, with 2.5 times the effort and other random starts, 0 of 263 species and 2 of 32 saddles came out over 4 kJ/mol lower. The largest fall in a barrier was 41 kJ/mol (13%). The reaction enthalpies moved by a mean of 0.1 kJ/mol (0.04%). That leaves out 1 whose repeat hadn't ended.", "products_less_reactants": {"enthalpy_at_298_K_kJ_per_mol": {"ωB97M-V": 95.6, "PBE0-D3(BJ)": 94.6, "r²SCAN-D4": 97.9, "ωB97M(2)": 125.9}, "agreement": "The 4 values agree on its sign. They span 31 kJ/mol, or 33% of ωB97M-V's.", "its_parts_kJ_per_mol": {"ωB97M-V electronic energy": 97.1, "spin–orbit shift": 0.0, "PBE0-D3(BJ) zero-point energy": 1.9, "heating to 298 K": -3.4}, "PBE0-D3(BJ)_entropy_at_298_K_J_per_mol_K": 51, "ωB97M-V_Gibbs_energy_at_1_bar_kJ_per_mol": {"298 K": 81, "500 K": 70, "700 K": 59}, "D3(BJ)_dispersion's_part_of_PBE0's_value_kJ_per_mol": 18.5}, "barrier": {"path": "One step, in the reactant's spin, in which one molecule of the co-reactant binds to the centre, and passes a hydrogen to the leaving ligand's donor atom. No other mechanism was searched, and one may be faster. Any complex of the two reactants isn't calculated here. Where a Lewis acid meets a base such as NH3 or H2O, the barrier from their complex can be higher by 100 kJ/mol or more.", "search": "It's the lowest found in 40 tries with the learned potential OrbMol-v2, refined in PBE0-D3(BJ). Only the potential's own saddle, which lies close by, was followed downhill to both sides.", "check_against_measurements": "This kind of step is unchecked, as the check had no such case. A check on 9 measured activation energies (of β-hydride elimination from alkyls of B, Al and Ga, and of the decay of SiH4, Si2H6 and GeH4) missed its marks, as only 5 gave a saddle in PBE0. With ωB97M-V added for such saddles, 9 of the same cases give one, and ωB97M-V is off by a mean of 10 kJ/mol (6.3%), and most on Si2H6, whose saddle lies under its products. Its changes between like molecules are 83% off, and too few are clear for a verdict.", "notes": ["In enthalpy the saddle lies below the separate products, so parting those takes more than this barrier."], "from_the_separate_reactants_to_the_saddle_without_tunnelling": {"enthalpy_at_298_K_kJ_per_mol": {"ωB97M-V": 94.2, "PBE0-D3(BJ)": 84.7, "r²SCAN-D4": 79.3, "ωB97M(2)": 128.2}, "agreement": "The 4 values agree on its sign. They span 49 kJ/mol, or 52% of ωB97M-V's.", "its_parts_kJ_per_mol": {"ωB97M-V electronic energy": 102.7, "spin–orbit shift": 0.0, "PBE0-D3(BJ) zero-point energy": -3.7, "heating to 298 K": -4.8}, "PBE0-D3(BJ)_entropy_at_298_K_J_per_mol_K": -153, "ωB97M-V_Gibbs_energy_at_1_bar_kJ_per_mol": {"298 K": 140, "500 K": 172, "700 K": 204}, "D3(BJ)_dispersion's_part_of_PBE0's_value_kJ_per_mol": -12.0}, "saddle_in_PBE0-D3(BJ)": {"imaginary_wavenumber_cm⁻¹": 764, "breaking": [{"bond": "O–H", "length_Å": 1.4, "order": 0.29}, {"bond": "Ni–C", "length_Å": 3.186, "order": 0.02}], "forming": [{"bond": "C–H", "length_Å": 1.261, "order": 0.52}, {"bond": "Ni–O", "length_Å": 1.91, "order": 0.4}], "moving_hydrogen's_intrinsic_charge_e": 0.29, "centre's_intrinsic_charge_e": 1.2, "atoms_Å": "Ni 0.000 0.000 0.000; C 0.818 3.079 0.025; C 1.854 2.065 0.117; C 2.817 1.953 1.248; C 3.653 0.687 1.247; C 1.700 1.213 -0.961; C 0.662 1.742 -1.825; C 0.179 2.890 -1.266; H 0.926 4.051 0.495; H 2.255 2.026 2.185; H 3.473 2.831 1.234; H 4.257 0.609 0.341; H 3.017 -0.198 1.304; H 4.332 0.669 2.101; H 2.349 0.382 -1.199; H 0.337 1.292 -2.752; H -0.625 3.498 -1.655; C -1.476 -1.618 0.110; C -0.382 -1.948 0.947; C -0.434 -2.150 2.427; C 0.685 -1.450 3.185; C 0.767 -2.027 0.116; C 0.377 -1.768 -1.222; C -1.009 -1.501 -1.224; H -2.491 -1.458 0.444; H -1.401 -1.795 2.792; H -0.405 -3.225 2.640; H 0.644 -0.374 3.010; H 1.666 -1.811 2.870; H 0.599 -1.630 4.259; H 1.770 -2.251 0.447; H 1.029 -1.749 -2.081; H -1.604 -1.239 -2.084; O -0.606 1.285 1.276; H 0.008 2.417 0.728; H -1.559 1.319 1.359"}}, "rates": {"method": "Transition-state theory for this one path, with no tunnelling or recrossing, for a free precursor molecule in 100 Pa of the co-reactant. It's capped where the step or its reverse would outrun the collisions of hard spheres 5 Å across. Where the two bind by over about 90 kJ/mol, most of the precursor can be held as their complex, and reacts more slowly than this. It's the forward rate alone, in the high-pressure limit, so a small molecule at a reactor's pressure can be far slower, and a surface far faster. The rates aren't checked against measurements, and an error of 10 kJ/mol changes one 8-fold at 300 °C. The methods share their entropies, whose error can be tenfold too, and isn't in the spread.", "200 °C": {"log10_of_the_rate_per_s": {"ωB97M-V": -8.5, "PBE0-D3(BJ)": -7.5, "r²SCAN-D4": -6.9, "ωB97M(2)": -12.3}, "spread_across_methods_in_powers_of_ten": 5.4, "in_ωB97M-V": {"set_by": "the saddle", "ΔH_kJ_per_mol": 94, "log10_of_the_prefactor_of_exp(−ΔH/RT)_per_s": 1.9}}, "300 °C": {"log10_of_the_rate_per_s": {"ωB97M-V": -6.7, "PBE0-D3(BJ)": -5.8, "r²SCAN-D4": -5.3, "ωB97M(2)": -9.8}, "spread_across_methods_in_powers_of_ten": 4.5, "in_ωB97M-V": {"set_by": "the saddle", "ΔH_kJ_per_mol": 95, "log10_of_the_prefactor_of_exp(−ΔH/RT)_per_s": 2.0}}, "400 °C": {"log10_of_the_rate_per_s": {"ωB97M-V": -5.4, "PBE0-D3(BJ)": -4.6, "r²SCAN-D4": -4.2, "ωB97M(2)": -8.0}, "spread_across_methods_in_powers_of_ten": 3.8, "in_ωB97M-V": {"set_by": "the saddle", "ΔH_kJ_per_mol": 96, "log10_of_the_prefactor_of_exp(−ΔH/RT)_per_s": 2.0}}}, "species": [{"species": "Ni(EtCp)2", "name": "bis(ethylcyclopentadienyl)nickel", "formula": "C14H18Ni", "spin": "triplet", "⟨S²⟩_in_ωB97M-V": 2.011, "spins_tried": ["singlet", "triplet"], "electronic_energies_of_other_low_spins_over_this_one_kJ_per_mol": {"broken-symmetry singlet (a mixture of spins, with ⟨S²⟩ = 1.01 in ωB97M-V)": {"ωB97M-V": 42.2, "PBE0-D3(BJ)": 38.6, "r²SCAN-D4": 32.8, "ωB97M(2)": 23.2}}, "starts_relaxed": {"by the learned potential": 98, "by DFT, until clearly higher": 4}, "in_PBE0-D3(BJ)": {"bonds_to_the_centre": [{"ligand": "EtCp", "count": 2, "binds": "by 5 of its 5 possible donor atoms", "distances_Å": {"Ni–C": [2.176, 2.177, 2.18, 2.181, 2.189]}, "sum_of_those_bonds'_orders": 0.89, "ligand's_intrinsic_charge_e": -0.58}], "angles_degrees": {"EtCp–Ni–EtCp": [179]}, "centre's_charge_e": {"intrinsic": 1.15, "Bader": 0.84}, "centre's_intrinsic_spin_population": 1.31, "dipole_moment_D": 0.51, "highest_filled_level_eV": -5.02, "orbital_gap_eV": 4.19, "zero_point_energy_kJ_per_mol": 735.7, "entropy_at_298_K_J_per_mol_K": 525, "strongest_harmonic_infrared_bands_[cm⁻¹,km/mol]": [[786, 96], [801, 74], [3028, 60], [3052, 45], [3127, 114]], "atoms_Å": "Ni 0.000 0.000 0.000; C 0.146 1.900 1.051; C 1.438 1.544 0.581; C 2.647 1.324 1.432; C 3.689 0.407 0.813; C 1.361 1.480 -0.835; C 0.038 1.799 -1.231; C -0.714 2.060 -0.063; H -0.132 2.020 2.088; H 2.331 0.922 2.399; H 3.107 2.294 1.650; H 4.084 0.822 -0.116; H 3.262 -0.571 0.584; H 4.531 0.261 1.491; H 2.169 1.215 -1.499; H -0.333 1.815 -2.244; H -1.763 2.311 -0.025; C -1.613 -1.451 0.119; C -0.801 -1.593 1.275; C -1.258 -1.426 2.689; C -0.153 -1.067 3.667; C 0.497 -1.956 0.829; C 0.481 -2.044 -0.586; C -0.826 -1.732 -1.025; H -2.653 -1.164 0.119; H -2.041 -0.663 2.719; H -1.737 -2.356 3.016; H 0.339 -0.137 3.376; H 0.610 -1.846 3.711; H -0.550 -0.940 4.675; H 1.356 -2.124 1.460; H 1.324 -2.283 -1.215; H -1.159 -1.691 -2.051"}}, {"species": "H2O", "name": "water", "formula": "H2O", "smiles": "O", "spin": "singlet"}, {"species": "Ni(EtCp)(OH)", "name": "(ethylcyclopentadienyl)(hydroxo)nickel", "formula": "C7H10NiO", "spin": "triplet", "⟨S²⟩_in_ωB97M-V": 2.01, "spins_tried": ["singlet", "triplet"], "electronic_energies_of_other_low_spins_over_this_one_kJ_per_mol": {"broken-symmetry singlet (a mixture of spins, with ⟨S²⟩ = 1.01 in ωB97M-V)": {"ωB97M-V": 49.6, "PBE0-D3(BJ)": 44.8, "r²SCAN-D4": 37.6, "ωB97M(2)": 33.8}}, "starts_relaxed": {"by the learned potential": 42, "by DFT, until clearly higher": 5}, "in_PBE0-D3(BJ)": {"bonds_to_the_centre": [{"ligand": "EtCp", "count": 1, "binds": "by 5 of its 5 possible donor atoms", "distances_Å": {"Ni–C": [2.125, 2.132, 2.142, 2.157, 2.167]}, "sum_of_those_bonds'_orders": 0.97, "ligand's_intrinsic_charge_e": -0.56}, {"ligand": "OH", "count": 1, "distances_Å": {"Ni–O": 1.756}, "bond_order": 0.69, "relaxed_force_constant_N_per_m": 328, "ligand's_intrinsic_charge_e": -0.6}], "angles_degrees": {"EtCp–Ni–O": [166]}, "centre's_charge_e": {"intrinsic": 1.17, "Bader": 0.97}, "centre's_intrinsic_spin_population": 1.47, "dipole_moment_D": 2.1, "highest_filled_level_eV": -6.22, "orbital_gap_eV": 4.43, "zero_point_energy_kJ_per_mol": 402.0, "entropy_at_298_K_J_per_mol_K": 425, "strongest_harmonic_infrared_bands_[cm⁻¹,km/mol]": [[573, 209], [701, 48], [821, 75], [3128, 55], [3957, 76]], "atoms_Å": "Ni 0.000 0.000 0.000; C 0.781 -1.974 -0.199; C 1.674 -1.082 -0.851; C 2.058 -1.089 -2.295; C 0.899 -1.350 -3.246; C 2.145 -0.174 0.133; C 1.558 -0.506 1.380; C 0.713 -1.622 1.174; H 0.234 -2.777 -0.669; H 2.526 -0.132 -2.537; H 2.832 -1.850 -2.448; H 0.120 -0.595 -3.126; H 1.236 -1.334 -4.283; H 0.446 -2.326 -3.063; H 2.820 0.649 -0.051; H 1.705 0.016 2.312; H 0.107 -2.108 1.923; O -1.070 1.269 -0.574; H -0.797 2.010 -1.111"}}, {"species": "EtCpH", "name": "1-ethylcyclopentadiene", "formula": "C7H10", "smiles": "CCC1=CC=CC1", "spin": "singlet"}], "run_times": ["search over shapes, conformers and spins, with the learned potential OrbMol-v2, 4 runs (3 to 33 atoms): 13 to 812 s each on 4 vCPUs (AMD EPYC).", "PBE0-D3(BJ) relaxations and vibrations, in the DFT code (33 atoms): 2,070 s on 16 vCPUs (AMD EPYC).", "single points in four functionals, with PBE0's charges and bond orders, in the DFT code, 3 runs (33 to 36 atoms): 392 to 752 s each on 16 vCPUs (AMD EPYC).", "PBE0-D3(BJ) relaxations and vibrations, in the DFT code (3 atoms): 7 s on 4 vCPUs (AMD EPYC).", "single points in four functionals, with PBE0's charges and bond orders, in the DFT code (3 atoms): 13 s on 4 vCPUs (AMD EPYC).", "PBE0-D3(BJ) relaxations and vibrations, in the DFT code, 2 runs (17 to 19 atoms): 26 to 2,202 s each on 8 vCPUs (AMD EPYC).", "single points in four functionals, with PBE0's charges and bond orders, in the DFT code, 3 runs (17 to 19 atoms): 40 to 731 s each on 8 vCPUs (AMD EPYC).", "search for the saddle point, with the learned potential OrbMol-v2 (36 atoms): 791 s on 4 vCPUs (Intel Xeon).", "PBE0-D3(BJ) saddle search and vibrations, in the DFT code (36 atoms): 716 s on 16 vCPUs (AMD EPYC)."]}